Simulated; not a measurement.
{"material": "amorphous Ta₀.₈Zr₀.₂O₂.₄ on SiGe₃", "family": "amorphous insulators on silicon, germanium and other cubic channels", "design": {"channel": "SiGe3", "host": "Ta", "guest": "Zr", "share": 0.2, "nitrogen": 0}, "what": "one periodic stack of amorphous Ta₀.₈Zr₀.₂O₂.₄ and SiGe₃(001), with two interfaces", "formula": "Ta28Zr7Ge64O100Si24", "method": "A stack is periodic, with two abrupt interfaces on SiGe₃(001), and has no native oxide, interlayer, hydrogen or fixed charge. The insulator has just enough extra anions to take the electrons of the faces' cut bonds. The channel is an unstrained, ordered cell of eight atoms, and not a random alloy. The insulator was melted and quenched between the faces by the learned potential PET-MAD, with every mass set to 25 u, under restraints that keep the channel whole, its back bonds free of anions, the anions apart and the film unpolarised. Then r²SCAN relaxed it for up to about eight steps at one k-point, with the channel's inner planes held, and lined up the two sides by the potentials at their atoms. The insulator's edges are medians over 6 cells of the glass alone, which PET-MAD quenched and r²SCAN relaxed. They are from PBE0 with 1/ε∞ of exact exchange, in one snapshot of PET-MAD's zero-point and 300 K vibrations. The channel's edges are HSE06's at r²SCAN's lattice, with the valence edge raised as spin–orbit coupling raises r²SCAN's. The code is our DFT code, but for the channel's lattice and spin–orbit shift and the glass's ε∞, which are VASP's.", "check_against_measurements": {"summary": "This method failed its check, against internal photoemission from one group on 12 channels and photoemission from seven groups on silicon. Between channels, a change in the insulator's conduction edge over the channel's valence edge was 0.68 eV off (root mean square), where 0.5 was allowed and predicting no change gives 0.70. A change of insulator was 0.69 eV off for electrons, against 0.64, and 0.87 for holes, against 0.92. Without silica, both were about twice as far off as predicting no change. Against internal photoemission, the conduction edges of insulators other than silica lay 0.5 eV too low on silicon, on average, and 0.5 eV too high on germanium. Barriers for holes were 0.7 eV too high on average, and Al₂O₃'s and HfO₂'s on silicon 0.9 to 2.3 eV too high. Nine of the alloy channels weren't compared, SiGe among them. The channel's gap, which the barrier for electrons subtracts, is unchecked, as are the density, the permittivity and the bonds.", "properties": {}}, "caveats": ["The potential feels no long-range field, and it sets where the ions near the interface end up, and so the interface's dipole. Melting eight pairs again in r²SCAN moved their mean barriers by up to 0.7 eV, and the standard errors leave that out.", "A stack has a gap if r²SCAN gives it over 0.3 eV at its one k-point. The others are averaged in, and the mean is unsound if they are the majority.", "By our own rule, a cell is partly crystallised if its cations' strongest Bragg peak is over half a perfect crystal's. Glassy ones have 0.15 to 0.4 of it, and some lie between.", "The hybrid's gaps of these glasses can miss those of real films by about 2 eV either way. Silica's is 9.9 eV against a measured 8.9 (Afanas'ev and Stesmans, 2000)."], "this_stack": {"electron_barrier_ev": 1.315, "hole_barrier_ev": 3.43, "r2scan_gap_at_one_k_point_ev": 1.161}, "mean_of_all_stacks": {"electron_barrier_ev": 1.253, "hole_barrier_ev": 3.492, "percent_with_a_gap": 80.0}, "partly_crystallised": false, "strongest_bragg_peak_of_the_cations": 0.226, "mean_atom_of_the_channel_faces": {"bonds_to_insulator_anions": 2.062, "bonds_to_insulator_cations": 0.0, "bonds_along_the_face": 0.0, "share_with_under_four_bonds": 0.0}, "largest_force_left_ev_angstrom": 0.588, "quench_ps": 13.8, "structure_from_learned_potential": {"lattice_angstrom": [[11.229, 0.0, 0.0], [0.0, 11.229, 0.0], [0.0, 0.0, 33.006]], "sites_fractional": [["Ge", 0.9784, 0.9801, 0.4161], ["Ge", 0.2686, 0.283, 0.4272], ["Ge", 0.0092, 0.5327, 0.4233], ["Ge", 0.2244, 0.7359, 0.4258], ["Ge", 0.5275, 0.0251, 0.4264], ["Ge", 0.7201, 0.2512, 0.4263], ["Ge", 0.4908, 0.4795, 0.4236], ["Ge", 0.7796, 0.7711, 0.4224], ["Ge", 0.3714, 0.126, 0.3857], ["Ge", 0.3721, 0.6259, 0.3852], ["Ge", 0.8634, 0.1339, 0.3833], ["Ge", 0.8758, 0.6316, 0.3768], ["Si", 0.1246, 0.3858, 0.3844], ["Si", 0.1263, 0.873, 0.379], ["Si", 0.6209, 0.3762, 0.3779], ["Si", 0.6312, 0.8824, 0.3837], ["Si", 0.2509, 0.0012, 0.3416], ["Si", 0.2503, 0.5017, 0.3414], ["Si", 0.7489, 0.0024, 0.3404], ["Si", 0.749, 0.4999, 0.3397], ["Ge", 0.002, 0.2543, 0.3428], ["Ge", 0.0044, 0.7532, 0.3371], ["Ge", 0.4962, 0.2473, 0.3398], ["Ge", 0.5022, 0.7532, 0.3433], ["Ge", 0.1264, 0.1236, 0.2977], ["Ge", 0.3736, 0.3764, 0.2977], ["Ge", 0.1264, 0.6236, 0.2977], ["Ge", 0.3736, 0.8764, 0.2977], ["Ge", 0.6264, 0.1236, 0.2977], ["Ge", 0.8736, 0.3764, 0.2977], ["Ge", 0.6264, 0.6236, 0.2977], ["Ge", 0.8736, 0.8764, 0.2977], ["Ge", 0.0014, 0.9986, 0.2542], ["Ge", 0.2486, 0.2514, 0.2542], ["Ge", 0.0014, 0.4986, 0.2542], ["Ge", 0.2486, 0.7514, 0.2542], ["Ge", 0.5014, 0.9986, 0.2542], ["Ge", 0.7486, 0.2514, 0.2542], ["Ge", 0.5014, 0.4986, 0.2542], ["Ge", 0.7486, 0.7514, 0.2542], ["Ge", 0.3736, 0.1236, 0.2117], ["Ge", 0.3736, 0.6236, 0.2117], ["Ge", 0.8736, 0.1236, 0.2117], ["Ge", 0.8736, 0.6236, 0.2117], ["Si", 0.1264, 0.3764, 0.2117], ["Si", 0.1264, 0.8764, 0.2117], ["Si", 0.6264, 0.3764, 0.2117], ["Si", 0.6264, 0.8764, 0.2117], ["Si", 0.2486, 0.9986, 0.1701], ["Si", 0.2486, 0.4986, 0.1701], ["Si", 0.7486, 0.9986, 0.1701], ["Si", 0.7486, 0.4986, 0.1701], ["Ge", 0.0014, 0.2514, 0.1701], ["Ge", 0.0014, 0.7514, 0.1701], ["Ge", 0.5014, 0.2514, 0.1701], ["Ge", 0.5014, 0.7514, 0.1701], ["Ge", 0.1264, 0.1236, 0.1276], ["Ge", 0.3736, 0.3764, 0.1276], ["Ge", 0.1264, 0.6236, 0.1276], ["Ge", 0.3736, 0.8764, 0.1276], ["Ge", 0.6264, 0.1236, 0.1276], ["Ge", 0.8736, 0.3764, 0.1276], ["Ge", 0.6264, 0.6236, 0.1276], ["Ge", 0.8736, 0.8764, 0.1276], ["Ge", 0.9981, 0.0023, 0.0836], ["Ge", 0.2413, 0.259, 0.0852], ["Ge", 0.9985, 0.4989, 0.0825], ["Ge", 0.2425, 0.7547, 0.0824], ["Ge", 0.497, 0.0073, 0.0842], ["Ge", 0.7469, 0.2569, 0.0808], ["Ge", 0.5007, 0.5024, 0.0834], ["Ge", 0.7492, 0.7529, 0.086], ["Ge", 0.3672, 0.1341, 0.0436], ["Ge", 0.3647, 0.6216, 0.0411], ["Ge", 0.8748, 0.1269, 0.039], ["Ge", 0.8683, 0.6301, 0.0412], ["Si", 0.1397, 0.3941, 0.0411], ["Si", 0.1271, 0.888, 0.0398], ["Si", 0.6311, 0.3955, 0.0377], ["Si", 0.6385, 0.8922, 0.0468], ["Si", 0.2295, 0.0349, 0.9997], ["Si", 0.333, 0.5152, 0.9784], ["Si", 0.7745, 0.9748, 0.9996], ["Si", 0.7193, 0.5555, 0.9947], ["Ge", 0.0297, 0.244, 0.0032], ["Ge", 0.9871, 0.7692, 0.0002], ["Ge", 0.4799, 0.2788, 0.0041], ["Ge", 0.5079, 0.7625, 0.0126], ["O", 0.2684, 0.0084, 0.612], ["O", 0.4767, 0.9603, 0.4708], ["O", 0.6276, 0.5851, 0.8879], ["O", 0.8891, 0.5138, 0.7677], ["Ta", 0.5973, 0.451, 0.8281], ["Ta", 0.9217, 0.4335, 0.818], ["Ta", 0.7965, 0.647, 0.8963], ["O", 0.726, 0.9495, 0.8619], ["O", 0.1287, 0.5409, 0.7611], ["O", 0.7195, 0.2123, 0.5676], ["Ta", 0.2203, 0.2876, 0.875], ["O", 0.7574, 0.5965, 0.6557], ["Ta", 0.1388, 0.1239, 0.6135], ["Ta", 0.6494, 0.2687, 0.6242], ["Ta", 0.6102, 0.9465, 0.6587], ["O", 0.06, 0.0182, 0.6529], ["O", 0.3202, 0.9324, 0.7186], ["Zr", 0.3571, 0.9058, 0.51], ["O", 0.6869, 0.7755, 0.922], ["O", 0.072, 0.0453, 0.7885], ["Ta", 0.4565, 0.7079, 0.7781], ["O", 0.4026, 0.7836, 0.5511], ["O", 0.0654, 0.0553, 0.4518], ["Ta", 0.7199, 0.0625, 0.8143], ["Ta", 0.4154, 0.0928, 0.6023], ["O", 0.7493, 0.6804, 0.4644], ["O", 0.7944, 0.906, 0.7889], ["O", 0.915, 0.5016, 0.4645], ["O", 0.1363, 0.1454, 0.8622], ["O", 0.3183, 0.0476, 0.7971], ["O", 0.1206, 0.173, 0.5588], ["O", 0.8457, 0.6982, 0.7232], ["O", 0.9387, 0.0832, 0.5952], ["Ta", 0.8814, 0.2046, 0.5604], ["O", 0.4195, 0.5698, 0.9428], ["O", 0.582, 0.5185, 0.4648], ["O", 0.2829, 0.7984, 0.4692], ["O", 0.9646, 0.2883, 0.9555], ["O", 0.131, 0.1309, 0.9843], ["O", 0.8904, 0.0684, 0.9068], ["O", 0.4239, 0.0597, 0.55], ["Ta", 0.0012, 0.167, 0.761], ["O", 0.4707, 0.8664, 0.7836], ["O", 0.4248, 0.1884, 0.7362], ["Zr", 0.501, 0.3619, 0.7237], ["Ta", 0.7936, 0.9243, 0.9114], ["O", 0.199, 0.5382, 0.9648], ["Ta", 0.3565, 0.3984, 0.62], ["O", 0.7097, 0.004, 0.9567], ["O", 0.1731, 0.6641, 0.8807], ["O", 0.5825, 0.0999, 0.6284], ["O", 0.603, 0.7767, 0.6722], ["O", 0.2859, 0.2198, 0.6181], ["Ta", 0.0968, 0.5775, 0.9192], ["O", 0.3842, 0.3994, 0.6731], ["O", 0.3027, 0.6878, 0.799], ["O", 0.5189, 0.3678, 0.8672], ["O", 0.8756, 0.8791, 0.9811], ["O", 0.0022, 0.5035, 0.6847], ["O", 0.604, 0.2939, 0.6774], ["Zr", 0.4615, 0.7255, 0.6014], ["Ta", 0.9061, 0.0913, 0.6569], ["O", 0.2819, 0.9592, 0.8784], ["O", 0.1424, 0.2331, 0.7374], ["O", 0.1916, 0.4435, 0.6132], ["O", 0.6041, 0.6484, 0.9869], ["O", 0.3, 0.9796, 0.9614], ["O", 0.9857, 0.7249, 0.7815], ["O", 0.8454, 0.151, 0.7919], ["O", 0.9407, 0.3481, 0.5767], ["O", 0.8931, 0.7922, 0.8999], ["O", 0.384, 0.3785, 0.444], ["O", 0.9404, 0.1653, 0.5085], ["Ta", 0.8121, 0.7467, 0.7845], ["O", 0.6765, 0.4285, 0.6073], ["O", 0.4805, 0.2786, 0.6002], ["Ta", 0.0025, 0.6053, 0.7286], ["O", 0.6519, 0.7115, 0.7604], ["O", 0.2559, 0.3464, 0.8244], ["O", 0.7236, 0.2809, 0.9192], ["O", 0.4214, 0.5444, 0.6029], ["O", 0.7736, 0.5561, 0.9499], ["Ta", 0.1123, 0.1289, 0.5008], ["O", 0.1175, 0.631, 0.4437], ["Zr", 0.5493, 0.2173, 0.901], ["O", 0.0403, 0.5315, 0.8339], ["Zr", 0.2076, 0.3774, 0.7666], ["O", 0.664, 0.1689, 0.8525], ["O", 0.4458, 0.777, 0.8884], ["O", 0.0398, 0.6998, 0.956], ["O", 0.3562, 0.2348, 0.8981], ["O", 0.3598, 0.435, 0.7512], ["O", 0.6403, 0.6959, 0.5918], ["Ta", 0.7538, 0.5708, 0.596], ["O", 0.7533, 0.5322, 0.5365], ["O", 0.5077, 0.0328, 0.9031], ["O", 0.4862, 0.9152, 0.6195], ["O", 0.3645, 0.3779, 0.9862], ["O", 0.1294, 0.857, 0.8295], ["O", 0.2063, 0.2451, 0.4756], ["Ta", 0.4372, 0.0334, 0.7531], ["O", 0.4713, 0.8151, 0.9616], ["Ta", 0.5339, 0.6802, 0.923], ["Zr", 0.1358, 0.683, 0.8182], ["O", 0.7799, 0.9755, 0.6574], ["O", 0.5885, 0.5252, 0.7122], ["O", 0.0146, 0.3189, 0.7896], ["O", 0.5471, 0.9949, 0.706], ["O", 0.1247, 0.7226, 0.7083], ["O", 0.8085, 0.2243, 0.6424], ["O", 0.1459, 0.4121, 0.9028], ["O", 0.7455, 0.3435, 0.4686], ["O", 0.3984, 0.6921, 0.7234], ["O", 0.624, 0.1384, 0.4448], ["Ta", 0.6827, 0.6532, 0.7012], ["O", 0.3233, 0.7543, 0.6457], ["O", 0.5324, 0.2149, 0.9602], ["O", 0.9205, 0.5655, 0.6021], ["O", 0.884, 0.8768, 0.4416], ["O", 0.2044, 0.9983, 0.5144], ["O", 0.5868, 0.0648, 0.7815], ["Ta", 0.3966, 0.9256, 0.917], ["O", 0.049, 0.2462, 0.6428], ["O", 0.5872, 0.3676, 0.7804], ["O", 0.921, 0.1221, 0.7132], ["O", 0.9363, 0.5536, 0.9001], ["O", 0.7623, 0.4521, 0.8386], ["O", 0.5223, 0.5961, 0.8158], ["Ta", 0.2803, 0.7822, 0.6977], ["Ta", 0.1919, 0.0085, 0.8311], ["Ta", 0.749, 0.5149, 0.4812], ["O", 0.9316, 0.3106, 0.8643], ["Zr", 0.0227, 0.4281, 0.6257], ["Ta", 0.8758, 0.2375, 0.9104], ["O", 0.7928, 0.6846, 0.8373]]}, "structure_after_r2scan": {"lattice_angstrom": [[11.229, 0.0, 0.0], [0.0, 11.229, 0.0], [0.0, 0.0, 33.006]], "sites_fractional": [["Ge", 0.9757, 0.9717, 0.416], ["Ge", 0.269, 0.2796, 0.4263], ["Ge", 0.0093, 0.5303, 0.4229], ["Ge", 0.2225, 0.7323, 0.4241], ["Ge", 0.5283, 0.0231, 0.4255], ["Ge", 0.7202, 0.2473, 0.4253], ["Ge", 0.4899, 0.4741, 0.4238], ["Ge", 0.7768, 0.7658, 0.4217], ["Ge", 0.3702, 0.1223, 0.386], ["Ge", 0.3735, 0.6229, 0.3857], ["Ge", 0.8658, 0.1307, 0.3842], ["Ge", 0.8743, 0.6272, 0.3768], ["Si", 0.125, 0.3834, 0.3849], ["Si", 0.1245, 0.8702, 0.3786], ["Si", 0.62, 0.3731, 0.3779], ["Si", 0.6308, 0.8799, 0.3837], ["Si", 0.2494, 0.9995, 0.3409], ["Si", 0.2499, 0.5004, 0.3413], ["Si", 0.7491, 0.0015, 0.3404], ["Si", 0.747, 0.4975, 0.3391], ["Ge", 0.0019, 0.2531, 0.3425], ["Ge", 0.0023, 0.7506, 0.3366], ["Ge", 0.4944, 0.2451, 0.3395], ["Ge", 0.5016, 0.752, 0.3426], ["Ge", 0.1264, 0.1236, 0.2977], ["Ge", 0.3736, 0.3764, 0.2977], ["Ge", 0.1264, 0.6236, 0.2977], ["Ge", 0.3736, 0.8764, 0.2977], ["Ge", 0.6264, 0.1236, 0.2977], ["Ge", 0.8736, 0.3764, 0.2977], ["Ge", 0.6264, 0.6236, 0.2977], ["Ge", 0.8736, 0.8764, 0.2977], ["Ge", 0.0014, 0.9986, 0.2542], ["Ge", 0.2486, 0.2514, 0.2542], ["Ge", 0.0014, 0.4986, 0.2542], ["Ge", 0.2486, 0.7514, 0.2542], ["Ge", 0.5014, 0.9986, 0.2542], ["Ge", 0.7486, 0.2514, 0.2542], ["Ge", 0.5014, 0.4986, 0.2542], ["Ge", 0.7486, 0.7514, 0.2542], ["Ge", 0.3736, 0.1236, 0.2117], ["Ge", 0.3736, 0.6236, 0.2117], ["Ge", 0.8736, 0.1236, 0.2117], ["Ge", 0.8736, 0.6236, 0.2117], ["Si", 0.1264, 0.3764, 0.2117], ["Si", 0.1264, 0.8764, 0.2117], ["Si", 0.6264, 0.3764, 0.2117], ["Si", 0.6264, 0.8764, 0.2117], ["Si", 0.2486, 0.9986, 0.1701], ["Si", 0.2486, 0.4986, 0.1701], ["Si", 0.7486, 0.9986, 0.1701], ["Si", 0.7486, 0.4986, 0.1701], ["Ge", 0.0014, 0.2514, 0.1701], ["Ge", 0.0014, 0.7514, 0.1701], ["Ge", 0.5014, 0.2514, 0.1701], ["Ge", 0.5014, 0.7514, 0.1701], ["Ge", 0.1264, 0.1236, 0.1276], ["Ge", 0.3736, 0.3764, 0.1276], ["Ge", 0.1264, 0.6236, 0.1276], ["Ge", 0.3736, 0.8764, 0.1276], ["Ge", 0.6264, 0.1236, 0.1276], ["Ge", 0.8736, 0.3764, 0.1276], ["Ge", 0.6264, 0.6236, 0.1276], ["Ge", 0.8736, 0.8764, 0.1276], ["Ge", 0.0013, 0.9972, 0.0836], ["Ge", 0.243, 0.2562, 0.0846], ["Ge", 0.0028, 0.4925, 0.0833], ["Ge", 0.2462, 0.7501, 0.0825], ["Ge", 0.5004, 0.0036, 0.0847], ["Ge", 0.75, 0.2524, 0.0815], ["Ge", 0.5039, 0.4991, 0.0838], ["Ge", 0.7518, 0.7499, 0.0866], ["Ge", 0.3698, 0.1273, 0.0433], ["Ge", 0.3679, 0.615, 0.0408], ["Ge", 0.8785, 0.1224, 0.0389], ["Ge", 0.8714, 0.6231, 0.0429], ["Si", 0.147, 0.3974, 0.0395], ["Si", 0.1284, 0.8792, 0.0391], ["Si", 0.6339, 0.3889, 0.0381], ["Si", 0.6418, 0.8876, 0.0465], ["Si", 0.2308, 0.0273, 0.0003], ["Si", 0.3421, 0.5082, 0.9784], ["Si", 0.781, 0.9675, 0.0006], ["Si", 0.7291, 0.5468, 0.9957], ["Ge", 0.0356, 0.2397, 0.0048], ["Ge", 0.9882, 0.7558, 0.0003], ["Ge", 0.4817, 0.2744, 0.0049], ["Ge", 0.5166, 0.7518, 0.0141], ["O", 0.2649, 0.9899, 0.612], ["O", 0.4803, 0.9566, 0.4705], ["O", 0.6392, 0.5792, 0.8885], ["O", 0.8881, 0.5228, 0.7734], ["Ta", 0.5903, 0.4202, 0.8246], ["Ta", 0.9204, 0.4313, 0.8229], ["Ta", 0.8051, 0.6359, 0.898], ["O", 0.7266, 0.9348, 0.8644], ["O", 0.1326, 0.5407, 0.7554], ["O", 0.7238, 0.1853, 0.5704], ["Ta", 0.2195, 0.2673, 0.8788], ["O", 0.7264, 0.5436, 0.6601], ["Ta", 0.1347, 0.1044, 0.6133], ["Ta", 0.6475, 0.2493, 0.6257], ["Ta", 0.6147, 0.9247, 0.6582], ["O", 0.0599, 0.9985, 0.654], ["O", 0.315, 0.9169, 0.7113], ["Zr", 0.3614, 0.896, 0.5081], ["O", 0.6957, 0.7657, 0.9247], ["O", 0.0651, 0.0384, 0.7937], ["Ta", 0.4523, 0.6559, 0.7659], ["O", 0.4084, 0.7683, 0.5481], ["O", 0.0659, 0.0354, 0.4539], ["Ta", 0.7084, 0.0353, 0.8153], ["Ta", 0.4139, 0.0753, 0.6037], ["O", 0.745, 0.6742, 0.4638], ["O", 0.7896, 0.8811, 0.7909], ["O", 0.9142, 0.5012, 0.4645], ["O", 0.1398, 0.124, 0.8664], ["O", 0.3164, 0.0113, 0.7938], ["O", 0.111, 0.1595, 0.5594], ["O", 0.8429, 0.6836, 0.7196], ["O", 0.94, 0.0658, 0.5968], ["Ta", 0.8847, 0.1861, 0.5607], ["O", 0.4392, 0.5534, 0.9445], ["O", 0.5822, 0.51, 0.4654], ["O", 0.2824, 0.795, 0.4678], ["O", 0.9656, 0.277, 0.9564], ["O", 0.136, 0.1266, 0.9846], ["O", 0.9011, 0.053, 0.9068], ["O", 0.4298, 0.0435, 0.552], ["Ta", 0.9877, 0.1531, 0.7648], ["O", 0.4702, 0.8169, 0.7647], ["O", 0.4256, 0.1573, 0.732], ["Zr", 0.4809, 0.3321, 0.7242], ["Ta", 0.8008, 0.9123, 0.9134], ["O", 0.217, 0.5468, 0.9595], ["Ta", 0.3493, 0.3797, 0.6194], ["O", 0.7181, 0.9983, 0.9573], ["O", 0.1642, 0.6493, 0.8793], ["O", 0.5791, 0.0828, 0.6311], ["O", 0.6118, 0.7581, 0.6764], ["O", 0.2801, 0.2019, 0.6177], ["Ta", 0.0968, 0.5608, 0.9188], ["O", 0.3749, 0.3823, 0.6725], ["O", 0.3084, 0.6548, 0.7968], ["O", 0.5171, 0.3526, 0.8682], ["O", 0.8791, 0.8695, 0.981], ["O", 0.9937, 0.4792, 0.6868], ["O", 0.6001, 0.2968, 0.6774], ["Zr", 0.4537, 0.7061, 0.5989], ["Ta", 0.9074, 0.0744, 0.6586], ["O", 0.2927, 0.9467, 0.8773], ["O", 0.1319, 0.2265, 0.7449], ["O", 0.1837, 0.4249, 0.6146], ["O", 0.6158, 0.6407, 0.9879], ["O", 0.2973, 0.9673, 0.9616], ["O", 0.9959, 0.7171, 0.7785], ["O", 0.831, 0.1264, 0.7924], ["O", 0.9343, 0.3324, 0.5788], ["O", 0.9007, 0.7811, 0.9005], ["O", 0.383, 0.3738, 0.4449], ["O", 0.9387, 0.1522, 0.5081], ["Ta", 0.8193, 0.7222, 0.7852], ["O", 0.6701, 0.401, 0.6018], ["O", 0.4764, 0.2566, 0.6023], ["Ta", 0.0006, 0.5984, 0.7257], ["O", 0.6651, 0.6783, 0.7637], ["O", 0.2543, 0.3203, 0.8274], ["O", 0.7301, 0.259, 0.9162], ["O", 0.4158, 0.5231, 0.601], ["O", 0.7902, 0.5459, 0.9513], ["Ta", 0.1135, 0.1177, 0.4999], ["O", 0.114, 0.6318, 0.4434], ["Zr", 0.5502, 0.2029, 0.9024], ["O", 0.0736, 0.4968, 0.8267], ["Zr", 0.1865, 0.3736, 0.7736], ["O", 0.6476, 0.148, 0.8503], ["O", 0.45, 0.7641, 0.8904], ["O", 0.0237, 0.6715, 0.956], ["O", 0.3579, 0.2181, 0.9009], ["O", 0.3429, 0.4056, 0.7532], ["O", 0.6366, 0.6759, 0.5964], ["Ta", 0.7454, 0.5475, 0.5967], ["O", 0.7546, 0.5277, 0.5378], ["O", 0.5123, 0.0192, 0.9078], ["O", 0.4893, 0.8924, 0.6201], ["O", 0.3641, 0.3683, 0.9852], ["O", 0.1351, 0.8403, 0.8293], ["O", 0.2022, 0.2363, 0.4743], ["Ta", 0.4325, 0.9989, 0.7493], ["O", 0.476, 0.8038, 0.9632], ["Ta", 0.5436, 0.6707, 0.9242], ["Zr", 0.1445, 0.6668, 0.8153], ["O", 0.7835, 0.9571, 0.6567], ["O", 0.5424, 0.5389, 0.7235], ["O", 0.9792, 0.3137, 0.7875], ["O", 0.5564, 0.9762, 0.7053], ["O", 0.0998, 0.7177, 0.6992], ["O", 0.8044, 0.2072, 0.6464], ["O", 0.1446, 0.3943, 0.9063], ["O", 0.7497, 0.3402, 0.4675], ["O", 0.3463, 0.6655, 0.7176], ["O", 0.6218, 0.1376, 0.4446], ["Ta", 0.678, 0.6293, 0.7038], ["O", 0.3102, 0.7361, 0.6382], ["O", 0.5404, 0.2119, 0.9613], ["O", 0.9078, 0.5489, 0.6088], ["O", 0.8818, 0.8695, 0.4418], ["O", 0.2141, 0.9953, 0.5154], ["O", 0.5713, 0.0224, 0.7838], ["Ta", 0.3991, 0.912, 0.9188], ["O", 0.0452, 0.225, 0.6448], ["O", 0.577, 0.3314, 0.7776], ["O", 0.9232, 0.1012, 0.7151], ["O", 0.9383, 0.5311, 0.8898], ["O", 0.7532, 0.4283, 0.8353], ["O", 0.5168, 0.5624, 0.8115], ["Ta", 0.2585, 0.7721, 0.6892], ["Ta", 0.1945, 0.9907, 0.8317], ["Ta", 0.7492, 0.5103, 0.4814], ["O", 0.9398, 0.2976, 0.8645], ["Zr", 0.0159, 0.4075, 0.6285], ["Ta", 0.8845, 0.2213, 0.9107], ["O", 0.8075, 0.6646, 0.8385]]}, "definitions": "The barrier for holes is the channel's valence edge less the insulator's, and that for electrons is the insulator's conduction edge less the channel's. By our own rule, the glass's valence edge passes over one filled level for every 20 anions, which in oxides usually puts it 0.2 to 0.7 eV under the highest, and with nitrogen can put it further. Its conduction edge passes over up to as many empty levels that are spread over fewer than ten atoms.", "run_times": ["r²SCAN and HSE06 on the channel's crystal in our DFT code (8 atoms): 227 s on 16 vCPUs (AMD EPYC).", "melt, quench and vibrations of the glass with PET-MAD, 6 runs (102 atoms): 1,715 to 2,335 s each on 4 vCPUs (AMD EPYC).", "r²SCAN relaxation of the glass in our DFT code, 6 runs (102 atoms): 155 to 706 s each on 16 vCPUs (AMD EPYC, Intel Xeon).", "levels of the glass in our DFT code, once with HSE06 and twice with dielectric-dependent PBE0, 6 runs (102 atoms): 249 to 494 s each on 16 vCPUs (AMD EPYC, Intel Xeon).", "melt and quench of the insulator on the channel with PET-MAD, 10 runs (223 atoms): 534 to 1,314 s each on 16 vCPUs (AMD EPYC, Intel Xeon).", "r²SCAN relaxation of the stack in our DFT code, 10 runs (223 atoms): 188 to 430 s each on 16 vCPUs (AMD EPYC, Intel Xeon)."]}